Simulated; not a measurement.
{"material": "amorphous Si₀.₉Zr₀.₁O₂ on 4H-SiC", "family": "amorphous insulators on GaN and silicon carbide", "design": {"channel": "4H-SiC", "host": "Si", "guest": "Zr", "share": 0.1, "nitrogen": 0}, "what": "one cell of amorphous Si₀.₉Zr₀.₁O₂", "formula": "Zr4O76Si34", "method": "Quenched from the melt with the learned potential PET-MAD, which also gave the vibrations, and relaxed with its cell in r²SCAN (our DFT code). The gap with vibrations is from one snapshot, so its difference from the gap at rest is noisy. A gap is at Γ. It passes over one filled level for every 20 anions, and up to as many empty ones that are spread over fewer than ten atoms. The optical permittivity is from r²SCAN in VASP.", "check_against_measurements": {"summary": "Barriers for holes were compared with 18 photoemission values from three groups, mostly of simple oxides on GaN. A change of insulator within one group's values was 0.63 eV off, against 1.03 eV for predicting no change, but among the metal oxides alone it was hardly better than predicting no change. Barriers for electrons failed the same check (1.6 eV off, no better than no change), and oxynitrides, the interface's own dipole and the other properties are unchecked.", "properties": {"barrier for holes": {"bar": "missed, with an error in a change of 0.63 eV, where 0.5 was allowed and predicting no change gives 1.03", "least_change_taken_as_resolved": "0.65 eV"}}, "failed": {"barrier for electrons": "an error in a change of 1.63 eV, against a bar of 0.50 and 1.60 for predicting no change"}}, "known_limit": "Against 12 measured cases on GaN and SiC, ten of this method's conduction edges were within about 0.8 eV, as often high as low. MgO's was about 3 eV too low, and that of an oxide of Al and Ti 1.5 eV too high. So a change in the barrier for electrons between insulators was no better than predicting none.", "caveats": ["By our own rule, a cell is partly crystallised if its cations' strongest Bragg peak is over half a perfect crystal's. Glassy ones have 0.15 to 0.4 of it, and some lie between.", "The hybrid's gaps of these glasses can miss those of real films by about 2 eV either way. Silica's is 9.9 eV against a measured 8.9 (Afanas'ev and Stesmans, 2000), and MgO's barriers on GaN are 2.3 eV for holes and 0.1 for electrons, against a measured 1.2 and 2.8 (Supardan and colleagues, 2019)."], "quench_ps": 13.8, "partly_crystallised": false, "density_g_cm3": 2.355, "optical_permittivity_zz": 2.193, "gap_ev": {"r2scan": 5.303, "hse06": 6.509, "dielectric_dependent_pbe0": 9.453, "dielectric_dependent_pbe0_with_vibrations": 9.007}, "cations": {"Si": {"anions_around": 4.029, "median_bond_angstrom": 1.623}, "Zr": {"anions_around": 6.25, "median_bond_angstrom": 2.151}}, "largest_force_left_ev_angstrom": 0.031, "structure_from_learned_potential": {"lattice_angstrom": [[12.104, 0.0, 0.0], [0.0, 12.104, 0.0], [0.0, 0.0, 12.104]], "sites_fractional": [["Si", 0.8454, 0.5918, 0.4022], ["O", 0.5953, 0.9707, 0.9318], ["O", 0.0139, 0.4264, 0.1427], ["O", 0.4807, 0.3291, 0.7413], ["O", 0.3645, 0.396, 0.5615], ["O", 0.7153, 0.9181, 0.4954], ["Si", 0.2252, 0.6871, 0.1304], ["Si", 0.6768, 0.3565, 0.1589], ["O", 0.1222, 0.4146, 0.8967], ["Zr", 0.0915, 0.2791, 0.0266], ["O", 0.3293, 0.4245, 0.9453], ["O", 0.813, 0.3001, 0.6316], ["Zr", 0.372, 0.1993, 0.0575], ["O", 0.49, 0.2621, 0.9559], ["O", 0.3601, 0.0916, 0.4073], ["O", 0.4069, 0.2325, 0.248], ["O", 0.7529, 0.8572, 0.0171], ["Zr", 0.1409, 0.0421, 0.0786], ["O", 0.5209, 0.2301, 0.4341], ["O", 0.5356, 0.0402, 0.5387], ["Si", 0.5275, 0.532, 0.1388], ["Si", 0.0016, 0.4832, 0.8612], ["O", 0.9233, 0.5498, 0.3], ["O", 0.2428, 0.5589, 0.099], ["Si", 0.7509, 0.1206, 0.1138], ["Si", 0.2511, 0.4283, 0.8369], ["O", 0.18, 0.6967, 0.2554], ["O", 0.1402, 0.9178, 0.9834], ["O", 0.7845, 0.7895, 0.8125], ["O", 0.3823, 0.1883, 0.6042], ["O", 0.3706, 0.591, 0.5866], ["O", 0.9294, 0.3056, 0.9962], ["O", 0.9193, 0.5086, 0.9675], ["O", 0.4111, 0.4112, 0.3685], ["Si", 0.0683, 0.2377, 0.4027], ["Si", 0.4805, 0.0195, 0.8819], ["O", 0.5582, 0.5879, 0.2552], ["O", 0.1371, 0.4928, 0.3056], ["O", 0.5028, 0.1214, 0.8003], ["Si", 0.1841, 0.6078, 0.3564], ["Si", 0.3063, 0.4474, 0.0766], ["O", 0.5707, 0.7518, 0.7898], ["Si", 0.9738, 0.1054, 0.2332], ["O", 0.8687, 0.163, 0.7917], ["O", 0.4284, 0.9294, 0.7997], ["O", 0.3411, 0.7552, 0.1334], ["Si", 0.4883, 0.3129, 0.3333], ["Si", 0.3012, 0.1572, 0.3058], ["O", 0.0223, 0.9914, 0.184], ["O", 0.0248, 0.1219, 0.9549], ["Si", 0.6391, 0.9201, 0.0472], ["Si", 0.8421, 0.8505, 0.9172], ["Si", 0.0302, 0.6016, 0.5519], ["Si", 0.3925, 0.504, 0.4785], ["O", 0.9096, 0.5361, 0.5102], ["Si", 0.4527, 0.7528, 0.0594], ["O", 0.6468, 0.925, 0.6972], ["O", 0.8063, 0.1095, 0.9951], ["Si", 0.766, 0.2063, 0.7139], ["Si", 0.7211, 0.7824, 0.4872], ["Si", 0.0742, 0.6983, 0.7368], ["O", 0.4213, 0.4496, 0.1429], ["Si", 0.3008, 0.6342, 0.6848], ["O", 0.0971, 0.8006, 0.8173], ["O", 0.667, 0.0182, 0.1346], ["O", 0.1384, 0.7197, 0.0352], ["O", 0.1961, 0.2248, 0.3577], ["O", 0.2713, 0.0904, 0.1919], ["O", 0.6775, 0.2322, 0.1131], ["O", 0.8928, 0.9655, 0.8718], ["O", 0.9812, 0.694, 0.6391], ["O", 0.5232, 0.5457, 0.4684], ["O", 0.5455, 0.8402, 0.1004], ["O", 0.0459, 0.6011, 0.8236], ["O", 0.8046, 0.4026, 0.1544], ["O", 0.5053, 0.6307, 0.0545], ["Si", 0.6799, 0.7992, 0.729], ["O", 0.9975, 0.3416, 0.3473], ["O", 0.4106, 0.7743, 0.937], ["Zr", 0.9576, 0.3752, 0.6048], ["O", 0.179, 0.682, 0.6552], ["O", 0.622, 0.7326, 0.4106], ["O", 0.2694, 0.3282, 0.7497], ["O", 0.7105, 0.7369, 0.6139], ["O", 0.6715, 0.2506, 0.8017], ["O", 0.2211, 0.1719, 0.9894], ["O", 0.0819, 0.4908, 0.6023], ["O", 0.3609, 0.7409, 0.7332], ["O", 0.8441, 0.1259, 0.2101], ["O", 0.6205, 0.4524, 0.0856], ["O", 0.7239, 0.542, 0.386], ["O", 0.2409, 0.3361, 0.1103], ["Si", 0.9018, 0.4156, 0.0639], ["Si", 0.4466, 0.7981, 0.8119], ["O", 0.0923, 0.6516, 0.4456], ["O", 0.2738, 0.5455, 0.7828], ["O", 0.8325, 0.724, 0.4299], ["O", 0.0015, 0.1277, 0.3618], ["Si", 0.0791, 0.8044, 0.951], ["O", 0.9476, 0.7869, 0.9694], ["Si", 0.0154, 0.4536, 0.2762], ["Si", 0.602, 0.602, 0.3811], ["Si", 0.9019, 0.0957, 0.9027], ["Si", 0.45, 0.1361, 0.5003], ["O", 0.4084, 0.0547, 0.9911], ["O", 0.0518, 0.2587, 0.5329], ["O", 0.6044, 0.3476, 0.2723], ["O", 0.7223, 0.1092, 0.6296], ["Si", 0.6553, 0.0014, 0.5878], ["O", 0.3038, 0.5798, 0.401], ["O", 0.0554, 0.1903, 0.1619], ["Si", 0.5394, 0.2467, 0.8296], ["Si", 0.3737, 0.3113, 0.6607], ["O", 0.9509, 0.4085, 0.7663]]}, "structure_after_r2scan": {"lattice_angstrom": [[11.843, 0.061, 0.222], [0.061, 12.706, -0.232], [0.222, -0.232, 11.891]], "sites_fractional": [["Si", 0.8496, 0.5924, 0.4007], ["O", 0.5863, 0.9641, 0.9311], ["O", 0.0162, 0.4166, 0.1445], ["O", 0.4894, 0.3092, 0.7372], ["O", 0.3767, 0.4011, 0.5754], ["O", 0.7121, 0.9083, 0.484], ["Si", 0.2264, 0.68, 0.134], ["Si", 0.6698, 0.3608, 0.1534], ["O", 0.1212, 0.4149, 0.8964], ["Zr", 0.092, 0.281, 0.0248], ["O", 0.3366, 0.4273, 0.9406], ["O", 0.8162, 0.2855, 0.6317], ["Zr", 0.37, 0.2009, 0.0573], ["O", 0.4896, 0.2537, 0.9528], ["O", 0.3643, 0.0934, 0.3971], ["O", 0.4041, 0.235, 0.2443], ["O", 0.7541, 0.8783, 0.0263], ["Zr", 0.1384, 0.0501, 0.0679], ["O", 0.5234, 0.2294, 0.4253], ["O", 0.5411, 0.0465, 0.5295], ["Si", 0.5308, 0.542, 0.1302], ["Si", 0.0007, 0.4831, 0.8658], ["O", 0.9347, 0.547, 0.2997], ["O", 0.2273, 0.5589, 0.0839], ["Si", 0.7401, 0.1309, 0.1082], ["Si", 0.2535, 0.4275, 0.8362], ["O", 0.1835, 0.6832, 0.2642], ["O", 0.1406, 0.9194, 0.9842], ["O", 0.783, 0.8065, 0.8162], ["O", 0.3796, 0.1923, 0.5944], ["O", 0.3887, 0.5889, 0.5939], ["O", 0.9286, 0.3083, 0.992], ["O", 0.9177, 0.5057, 0.9786], ["O", 0.3974, 0.402, 0.3753], ["Si", 0.0641, 0.2442, 0.4061], ["Si", 0.4724, 0.0143, 0.8799], ["O", 0.5635, 0.5939, 0.2495], ["O", 0.1491, 0.4866, 0.3028], ["O", 0.4991, 0.1088, 0.7967], ["Si", 0.1878, 0.598, 0.3619], ["Si", 0.3033, 0.4537, 0.073], ["O", 0.5694, 0.7629, 0.7865], ["Si", 0.9645, 0.1208, 0.2299], ["O", 0.8795, 0.1478, 0.7808], ["O", 0.4161, 0.9241, 0.8014], ["O", 0.3498, 0.7345, 0.143], ["Si", 0.4828, 0.3124, 0.3333], ["Si", 0.3004, 0.1586, 0.3029], ["O", 0.0148, 0.0103, 0.1781], ["O", 0.0255, 0.1236, 0.9519], ["Si", 0.6309, 0.9308, 0.052], ["Si", 0.8451, 0.8614, 0.9223], ["Si", 0.0242, 0.5941, 0.5587], ["Si", 0.3962, 0.4984, 0.4843], ["O", 0.9002, 0.5405, 0.5149], ["Si", 0.4628, 0.753, 0.0659], ["O", 0.644, 0.9294, 0.6914], ["O", 0.8008, 0.112, 0.9874], ["Si", 0.7751, 0.1887, 0.7062], ["Si", 0.7217, 0.7788, 0.4835], ["Si", 0.0767, 0.687, 0.7466], ["O", 0.4138, 0.4776, 0.1431], ["Si", 0.3065, 0.6269, 0.692], ["O", 0.1062, 0.786, 0.8262], ["O", 0.6492, 0.0372, 0.1309], ["O", 0.141, 0.7335, 0.0505], ["O", 0.1949, 0.2258, 0.3608], ["O", 0.2671, 0.0977, 0.1866], ["O", 0.671, 0.2412, 0.1041], ["O", 0.9042, 0.9656, 0.8743], ["O", 0.979, 0.6833, 0.6536], ["O", 0.5292, 0.5297, 0.4572], ["O", 0.5459, 0.8464, 0.1104], ["O", 0.0468, 0.5959, 0.8338], ["O", 0.7993, 0.4028, 0.1595], ["O", 0.5271, 0.6396, 0.0474], ["Si", 0.6813, 0.8122, 0.729], ["O", 0.0001, 0.3503, 0.3578], ["O", 0.4141, 0.7852, 0.9494], ["Zr", 0.9481, 0.3788, 0.6043], ["O", 0.1821, 0.6663, 0.6577], ["O", 0.6177, 0.7224, 0.4191], ["O", 0.2715, 0.3262, 0.751], ["O", 0.7199, 0.7466, 0.6144], ["O", 0.6761, 0.2259, 0.7996], ["O", 0.2211, 0.1771, 0.9846], ["O", 0.0768, 0.4863, 0.5994], ["O", 0.3548, 0.7302, 0.7525], ["O", 0.8321, 0.139, 0.2064], ["O", 0.6166, 0.4508, 0.078], ["O", 0.7291, 0.544, 0.3764], ["O", 0.2448, 0.3429, 0.1054], ["Si", 0.9008, 0.4129, 0.0675], ["Si", 0.441, 0.8003, 0.8183], ["O", 0.0878, 0.6409, 0.4505], ["O", 0.2749, 0.5376, 0.7819], ["O", 0.8356, 0.72, 0.4229], ["O", 0.9887, 0.1457, 0.3612], ["Si", 0.0829, 0.807, 0.961], ["O", 0.9467, 0.7956, 0.976], ["Si", 0.0241, 0.45, 0.2789], ["Si", 0.6042, 0.5988, 0.3776], ["Si", 0.9051, 0.092, 0.8974], ["Si", 0.4544, 0.1372, 0.4905], ["O", 0.3991, 0.0566, 0.9914], ["O", 0.0493, 0.2643, 0.5398], ["O", 0.5961, 0.3556, 0.27], ["O", 0.7355, 0.0958, 0.6165], ["Si", 0.6579, 0.9973, 0.5783], ["O", 0.3051, 0.5738, 0.4147], ["O", 0.0509, 0.1999, 0.1605], ["Si", 0.5409, 0.2283, 0.8243], ["Si", 0.3793, 0.3081, 0.6594], ["O", 0.9427, 0.4157, 0.7688]]}, "run_times": ["r²SCAN and HSE06 on the channel's crystal in our DFT code (8 atoms): 8 s on 16 vCPUs (Intel Xeon).", "melt, quench and vibrations of the glass with PET-MAD, 6 runs (114 atoms): 2,374 to 2,482 s each on 4 vCPUs (AMD EPYC).", "r²SCAN relaxation of the glass in our DFT code, 6 runs (114 atoms): 124 to 277 s each on 16 vCPUs (AMD EPYC, Intel Xeon).", "levels of the glass in our DFT code, once with HSE06 and twice with dielectric-dependent PBE0, 6 runs (114 atoms): 188 to 464 s each on 16 vCPUs (AMD EPYC, Intel Xeon).", "melt and quench of the insulator on the channel with PET-MAD, 10 runs (288 atoms): 868 to 1,802 s each on 16 vCPUs (AMD EPYC, Intel Xeon).", "r²SCAN relaxation of the stack in our DFT code, 10 runs (384 atoms): 182 to 245 s each on 16 vCPUs (AMD EPYC)."]}